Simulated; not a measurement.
{"material": "amorphous SiO₂/largely crystalline HfO₂ with an oxide layer of 50% P and 50% Y", "family": "dipole layers between amorphous silica and largely crystalline hafnia", "design": {"dopant": "P", "codopant": "Y", "share": 50}, "added_cations_1e14_per_cm2": {"P": 3.63, "Y": 3.63}, "method": "Learned potentials made this structure. NEP89 quenched the two films, and PET-MAD relaxed them, and then, with every mass set to 25 u, melted the middle of the stack at 5000 K, held it at 3200 K for 4.5 ps, cooled it to 1400 K in 9 ps and then to 100 K, and relaxed it. r²SCAN at 500 eV (PAW, Γ point, dipole correction) then relaxed it for up to 12 steps, towards 0.12 eV/Å. Atoms tagged 0 stayed where the potentials put them, and those tagged 2 moved as one body. A threshold shift is the vacuum step of a blank, which is the same stack with a layer of HfO₂, less this stack's. In trials with P alone, no chain of bonds joined the silica to the hafnia in 3 of 16 cells. The shift of such a cell is that of two separate faces with the oxide between them, and not of a bonded gate stack.", "check_against_measurements": "This method missed its check: for six elements, differences between mean shifts were 0.32 V off, where 0.25 was allowed and predicting no change gives 0.44. That supports a large change's direction, and not its size. The other quantities are unchecked. No measured shift was compared for P. Measured with Y alone, in other stacks: −0.14 V for 0.1 nm of its oxide, and −0.22 V for 0.7 nm (Zheng et al., IEEE Transactions on Electron Devices, 2022).", "limits": "There is no silicon channel, gate metal or fixed charge, and the layer was put at the interface by hand. The potentials have no explicit long-range electrostatics. PET-MAD's energies favour large dipoles more than r²SCAN's do, so it probably exaggerates differences between layers. The slab's free faces can set its gap.", "note": "This is one small glass. Its step scatters by about 0.8 V from glass to glass, so only the mean of many is a prediction. A state's shares are as the DFT code divides it among the atoms, and another division would give other shares.", "caution": "Some of these results are doubtful; see the notes after them.", "zero_of_the_shifts": "The blank only adds HfO₂ to HfO₂, which should shift nothing, yet its vacuum step lies 0.26 ± 0.05 V from that of the stack with no layer, for an unknown cause. So the zero of these shifts is unsure by about that much, and those from the blank were mostly more negative than the measured ones.", "threshold_shift_of_all_cells_V": {"mean": -0.352, "standard_error": 0.103, "cells": 126, "mean_from_the_stack_with_no_layer": -0.091}, "r2SCAN": {"vacuum_step_hafnia_less_silica_eV": -0.866, "slab_gap_eV": 4.526, "highest_filled_state_shares": {"Si": 0.0, "O": 0.95, "Hf": 0.04, "P": 0.0, "Y": 0.0}, "lowest_empty_state_shares": {"Si": 0.0, "O": 0.39, "Hf": 0.61, "P": 0.0, "Y": 0.0}, "threshold_shift_V": -0.975, "largest_force_left_eV_per_angstrom": 0.467, "dopants": {"P": {"effective_coordination_number": 3.98, "oxygen_bond_angstrom": 1.545, "share_of_its_oxygens_on_Si": 0.0, "share_of_its_oxygens_on_Hf": 0.31}, "Y": {"effective_coordination_number": 5.29, "oxygen_bond_angstrom": 2.274, "share_of_its_oxygens_on_Si": 0.0, "share_of_its_oxygens_on_Hf": 0.47}}, "Si_O_Si_bridges": 48, "oxygens_on_one_Si": 0, "O_O_bonds": 0}, "structure_from_the_learned_potentials": {"cell_angstrom": [10.5, 10.5, 30.0], "elements": "Si O O O O Si Si O O O Si O Si O O Si Si O Si Si O O O O O O O Si O O Si O O O O O O O Si O Si Si O O Si O Si O O O O Si O O O O Si O O O Si O O Si O O Si O O Si Si Si O O O O Hf O O Hf Hf O O O O O Hf O O O O O Hf O O O Hf O O O O O O Hf O O Hf Hf Hf O O O O O Hf O O Hf Hf Hf O O Hf O O Hf O O O O Hf Hf O O Hf O Hf O Hf Hf O Hf Hf O P O O O Y O O Y O O P O P O O O O P Y O O Y O O", "tags": "111110100100100011010101010011010011110010011010100100100001111001011011112111211211121112121122212211112122121221111112222221212122112222122222111111111111111111111111", "positions_angstrom": [[8.464, 2.84, 12.538], [6.785, 7.863, 12.177], [2.035, 8.286, 11.169], [8.573, 9.631, 12.649], [8.638, 4.337, 13.11], [1.683, 9.349, 5.944], [9.231, 6.752, 9.653], [3.358, 4.165, 8.54], [4.925, 0.256, 5.702], [8.736, 8.039, 10.508], [9.61, 0.079, 6.128], [5.833, 0.377, 8.168], [3.264, 1.947, 11.48], [0.012, 7.313, 8.82], [5.95, 8.423, 5.372], [5.747, 9.278, 8.438], [8.082, 1.81, 9.989], [2.299, 3.164, 11.967], [7.364, 8.308, 6.216], [6.024, 1.369, 12.017], [2.105, 6.207, 7.787], [0.55, 4.994, 12.712], [8.967, 1.576, 5.95], [9.583, 1.69, 12.833], [4.511, 8.769, 7.493], [5.61, 8.978, 10.007], [7.072, 8.589, 7.8], [4.584, 9.181, 5.899], [9.059, 0.597, 10.493], [2.814, 0.411, 11.784], [1.116, 0.447, 8.249], [4.653, 2.172, 12.248], [8.209, 4.13, 6.64], [3.106, 8.949, 5.221], [9.118, 6.952, 12.932], [2.885, 5.894, 12.266], [6.568, 1.458, 10.483], [5.765, 10.302, 12.32], [8.014, 2.541, 6.872], [8.266, 6.064, 8.541], [8.364, 8.123, 12.096], [0.682, 6.831, 7.416], [0.907, 7.991, 6.337], [0.463, 10.07, 12.139], [5.637, 8.85, 11.632], [1.533, 2.036, 8.234], [9.543, 0.278, 12.031], [8.243, 2.182, 8.444], [1.588, 4.999, 10.218], [2.145, 10.183, 7.256], [6.48, 2.259, 6.465], [1.718, 9.873, 11.181], [10.131, 0.107, 7.686], [10.202, 5.732, 6.76], [7.084, 2.108, 13.004], [7.892, 6.78, 6.047], [8.597, 5.654, 6.991], [3.987, 2.076, 7.274], [8.492, 9.428, 5.809], [9.455, 5.602, 10.77], [1.848, 4.716, 11.811], [3.636, 6.567, 9.885], [8.477, 3.075, 10.922], [5.31, 1.259, 6.906], [0.48, 10.253, 5.25], [3.526, 1.982, 9.893], [3.064, 2.584, 8.472], [1.325, 10.34, 9.704], [4.329, 8.054, 12.1], [2.675, 5.5, 9.107], [3.224, 7.19, 11.341], [9.549, 5.485, 12.387], [0.286, 3.55, 17.288], [4.57, 3.933, 15.297], [1.95, 9.294, 22.965], [9.033, 4.998, 19.272], [7.005, 9.196, 19.554], [7.295, 7.909, 21.086], [8.948, 9.294, 22.964], [5.641, 6.603, 20.738], [1.68, 6.775, 20.702], [3.7, 8.968, 24.778], [3.74, 0.179, 21.127], [2.174, 2.984, 19.082], [8.694, 10.225, 19.001], [1.945, 1.321, 22.764], [1.943, 1.622, 20.618], [0.21, 0.218, 20.996], [3.689, 5.725, 21.077], [5.449, 4.042, 22.964], [1.904, 5.498, 19.201], [8.95, 4.046, 22.967], [7.271, 6.639, 16.948], [7.354, 4.762, 17.264], [3.698, 1.275, 24.718], [0.198, 6.527, 24.728], [3.7, 10.407, 23.247], [7.168, 2.659, 20.814], [7.199, 6.526, 24.723], [1.95, 4.046, 22.962], [0.048, 2.65, 20.495], [7.219, 5.306, 21.097], [2.342, 8.312, 19.666], [5.449, 1.62, 20.636], [0.202, 3.716, 24.777], [5.57, 0.176, 19.147], [5.449, 7.822, 24.354], [0.198, 10.409, 23.248], [7.198, 4.001, 19.122], [7.198, 3.716, 24.779], [3.762, 2.8, 20.984], [0.198, 8.97, 24.777], [8.947, 1.322, 22.767], [5.152, 8.158, 19.624], [3.717, 4.284, 19.498], [1.904, 1.964, 16.171], [5.206, 2.813, 18.826], [8.84, 1.378, 20.473], [0.38, 4.137, 19.195], [8.948, 7.822, 24.354], [8.95, 6.573, 22.77], [3.7, 6.526, 24.726], [5.448, 2.57, 24.353], [5.446, 1.321, 22.767], [0.198, 1.276, 24.72], [3.769, 9.635, 19.352], [7.197, 8.967, 24.778], [9.038, 7.087, 16.028], [5.447, 6.569, 22.77], [2.235, 0.406, 19.046], [8.949, 2.571, 24.353], [1.948, 7.823, 24.358], [5.513, 5.312, 19.239], [7.203, 0.111, 21.108], [0.199, 5.161, 23.255], [5.45, 9.292, 22.962], [3.7, 5.16, 23.252], [7.2, 1.275, 24.724], [8.869, 6.574, 20.596], [7.2, 5.158, 23.252], [1.948, 6.573, 22.773], [1.949, 2.571, 24.35], [7.2, 10.409, 23.25], [3.699, 3.717, 24.778], [4.208, 5.211, 16.057], [3.697, 4.584, 17.403], [10.411, 7.812, 20.303], [0.507, 8.165, 14.741], [0.428, 9.57, 19.008], [8.285, 2.299, 18.64], [5.305, 0.596, 16.239], [3.977, 2.372, 16.79], [3.037, 6.015, 15.474], [6.324, 8.894, 16.922], [10.051, 8.268, 15.936], [9.818, 1.994, 15.635], [5.058, 9.569, 16.309], [7.794, 7.361, 18.728], [0.597, 8.24, 17.13], [3.791, 9.314, 17.262], [0.174, 5.398, 21.154], [0.457, 2.143, 16.647], [8.443, 0.854, 16.95], [5.348, 6.232, 16.252], [9.226, 9.544, 16.015], [2.513, 8.049, 15.665], [0.084, 1.027, 17.691], [4.515, 8.95, 15.028]]}, "structure_after_r2SCAN": {"cell_angstrom": [10.5, 10.5, 30.0], "elements": "Si O O O O Si Si O O O Si O Si O O Si Si O Si Si O O O O O O O Si O O Si O O O O O O O Si O Si Si O O Si O Si O O O O Si O O O O Si O O O Si O O Si O O Si O O Si Si Si O O O O Hf O O Hf Hf O O O O O Hf O O O O O Hf O O O Hf O O O O O O Hf O O Hf Hf Hf O O O O O Hf O O Hf Hf Hf O O Hf O O Hf O O O O Hf Hf O O Hf O Hf O Hf Hf O Hf Hf O P O O O Y O O Y O O P O P O O O O P Y O O Y O O", "tags": "111110100100100011010101010011010011110010011010100100100001111001011011112111211211121112121122212211112122121221111112222221212122112222122222111111111111111111111111", "positions_angstrom": [[8.422, 2.844, 12.548], [6.812, 7.815, 12.046], [2.088, 8.308, 11.155], [8.567, 9.636, 12.662], [8.604, 4.342, 13.107], [1.683, 9.349, 5.944], [9.23, 6.76, 9.656], [3.358, 4.165, 8.54], [4.925, 0.256, 5.702], [8.807, 8.069, 10.517], [9.61, 0.079, 6.128], [5.833, 0.377, 8.168], [3.257, 1.944, 11.467], [0.012, 7.313, 8.82], [5.95, 8.423, 5.372], [5.747, 9.278, 8.438], [8.092, 1.812, 9.993], [2.284, 3.156, 11.926], [7.364, 8.308, 6.216], [6.007, 1.331, 11.967], [2.105, 6.207, 7.787], [0.515, 4.96, 12.685], [8.967, 1.576, 5.95], [9.55, 1.695, 12.895], [4.511, 8.769, 7.493], [5.523, 8.936, 9.989], [7.072, 8.589, 7.8], [4.584, 9.181, 5.899], [9.091, 0.627, 10.514], [2.812, 0.413, 11.775], [1.116, 0.447, 8.249], [4.662, 2.174, 12.2], [8.209, 4.13, 6.64], [3.106, 8.949, 5.221], [9.137, 6.962, 12.954], [2.864, 5.861, 12.263], [6.575, 1.428, 10.446], [5.72, 10.266, 12.268], [8.014, 2.541, 6.872], [8.266, 6.064, 8.541], [8.384, 8.13, 12.096], [0.682, 6.831, 7.416], [0.907, 7.991, 6.337], [0.455, 10.073, 12.14], [5.632, 8.803, 11.603], [1.533, 2.036, 8.234], [9.538, 0.291, 12.055], [8.243, 2.182, 8.444], [1.565, 5.006, 10.2], [2.145, 10.183, 7.256], [6.48, 2.259, 6.465], [1.714, 9.879, 11.184], [10.131, 0.107, 7.686], [10.202, 5.732, 6.76], [7.066, 2.043, 12.958], [7.892, 6.78, 6.047], [8.597, 5.654, 6.991], [3.987, 2.076, 7.274], [8.492, 9.428, 5.809], [9.412, 5.611, 10.777], [1.819, 4.702, 11.793], [3.634, 6.55, 9.917], [8.463, 3.076, 10.931], [5.31, 1.259, 6.906], [0.48, 10.253, 5.25], [3.532, 1.967, 9.879], [3.064, 2.584, 8.472], [1.314, 10.34, 9.704], [4.366, 7.978, 12.194], [2.675, 5.5, 9.107], [3.223, 7.172, 11.383], [9.525, 5.48, 12.385], [1.989, 3.37, 16.824], [6.247, 3.803, 14.927], [3.634, 9.145, 22.531], [10.718, 4.84, 18.83], [8.696, 9.041, 19.127], [8.993, 7.748, 20.652], [10.633, 9.145, 22.53], [7.329, 6.453, 20.31], [3.365, 6.605, 20.264], [5.385, 8.819, 24.344], [5.43, 0.016, 20.686], [3.872, 2.819, 18.648], [10.387, 10.079, 18.562], [3.63, 1.173, 22.33], [3.635, 1.455, 20.177], [1.895, 0.048, 20.56], [5.374, 5.578, 20.651], [7.134, 3.894, 22.53], [3.574, 5.33, 18.771], [10.634, 3.897, 22.533], [8.939, 6.498, 16.511], [9.012, 4.628, 16.84], [5.383, 1.126, 24.284], [1.883, 6.378, 24.294], [5.385, 10.258, 22.813], [8.857, 2.496, 20.381], [8.884, 6.377, 24.289], [3.635, 3.897, 22.528], [1.74, 2.48, 20.039], [8.908, 5.151, 20.66], [4.029, 8.159, 19.266], [7.134, 1.463, 20.204], [1.886, 3.567, 24.343], [7.254, 0.022, 18.717], [7.133, 7.673, 23.92], [1.883, 10.26, 22.814], [8.884, 3.846, 18.693], [8.882, 3.567, 24.345], [5.443, 2.648, 20.563], [1.883, 8.821, 24.343], [10.631, 1.173, 22.333], [6.843, 8.014, 19.21], [5.401, 4.14, 19.083], [3.618, 1.787, 15.742], [6.889, 2.66, 18.411], [10.528, 1.216, 20.033], [2.062, 3.968, 18.737], [10.633, 7.673, 23.92], [10.635, 6.424, 22.336], [5.385, 6.377, 24.292], [7.133, 2.422, 23.919], [7.131, 1.172, 22.333], [1.883, 1.127, 24.286], [5.454, 9.473, 18.909], [8.882, 8.818, 24.344], [10.722, 6.919, 15.584], [7.131, 6.42, 22.336], [3.926, 0.244, 18.602], [10.634, 2.422, 23.919], [3.633, 7.674, 23.923], [7.197, 5.156, 18.818], [8.886, -0.044, 20.678], [1.884, 5.012, 22.82], [7.135, 9.144, 22.528], [5.385, 5.011, 22.818], [8.884, 1.126, 24.29], [10.561, 6.409, 20.153], [8.884, 5.009, 22.818], [3.632, 6.424, 22.339], [3.634, 2.422, 23.916], [8.885, 10.26, 22.816], [5.384, 3.568, 24.343], [5.858, 5.083, 15.67], [5.344, 4.457, 17.004], [12.1, 7.626, 19.833], [2.108, 8.036, 14.232], [2.122, 9.392, 18.567], [9.982, 2.147, 18.198], [6.978, 0.43, 15.846], [5.665, 2.225, 16.39], [4.694, 5.877, 15.055], [7.983, 8.728, 16.502], [11.699, 8.124, 15.466], [11.555, 1.796, 15.162], [6.726, 9.41, 15.893], [9.478, 7.209, 18.293], [2.284, 8.131, 16.618], [5.45, 9.138, 16.814], [1.862, 5.227, 20.716], [2.169, 1.961, 16.198], [10.148, 0.713, 16.501], [6.994, 6.101, 15.859], [10.855, 9.38, 15.561], [4.166, 7.928, 15.074], [1.78, 0.863, 17.245], [6.22, 8.808, 14.59]]}, "notes_on_the_results": {"known_limit": "The melt's height was fixed by an assumed volume for each oxide, mostly near its crystal's, so the added thickness largely repeats that input, and says little about which volumes suit a glass. Also, the blank's own HfO₂ opens about two Si–O–Si bridges a cell, and leaves about four more oxygens on one Si, so a gain in bridges against the blank needn't mean that a layer makes any. "}, "run_times": ["melt and quench of 2 cells with the learned potential PET-MAD, 64 runs (168 atoms): 2,067 to 4,628 s each on 4 vCPUs (AMD EPYC, Intel Xeon).", "r²SCAN relaxation, 128 runs (168 atoms): 126 to 1,154 s each on 16 vCPUs (AMD EPYC, Intel Xeon).", "HSE06 single point, 4 runs (168 atoms): 426 to 1,003 s each on 16 vCPUs (AMD EPYC, Intel Xeon)."]}